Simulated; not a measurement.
{"material": "amorphous Ta₆₂Si₂₃B₈Ni₇", "nominal_atomic_percent": {"B": 8.0, "Ni": 7.0, "Si": 23.0, "Ta": 62.0}, "how_its_cells_were_made": "The learned potential PET-MAD-S 1.6 cooled 6 melts of about 100 atoms (starting temperature 4500 K) at 120 K/ps, with its pressure corrected to DFT's, to 45% of their starting temperature, and then to 300 K in a few ps. VASP, in r²SCAN at one k-point, without spin, then relaxed each glass's atoms and volume at 0 K. So fast a quench leaves more disorder than a real glass has, and the composition may really crystallise or unmix.", "cell": "Number 2 of 6. One cell's values scatter about the glass's.", "atoms_in_the_cell": {"B": 8, "Ni": 7, "Si": 23, "Ta": 62}, "structure": {"method": "A learned potential's quench, relaxed in r²SCAN by VASP.", "cubic_cell_side_angstrom": 11.611, "positions_angstrom": {"B": [[0.62, 4.87, 6.73], [9.88, 5.86, 8.74], [5.45, 8.62, 11.55], [10.99, 10.47, 6.53], [10.77, 5.45, 10.22], [5.84, 7.79, 1.74], [9.02, 7.39, 1.4], [6.46, 6.58, 7.45]], "Ni": [[8.37, 1.33, 7.25], [3.0, 4.65, 0.97], [8.13, 6.92, 8.36], [8.05, 10.71, 3.96], [9.47, 0.96, 3.47], [0.39, 8.63, 10.85], [9.63, 1.79, 0.7]], "Si": [[6.86, 2.74, 8.91], [7.72, 11.56, 10.66], [7.41, 10.99, 6.2], [10.18, 2.88, 2.71], [2.22, 8.25, 1.62], [1.08, 10.65, 11.1], [2.98, 1.11, 4.53], [1.88, 2.2, 8.4], [5.09, 4.14, 1.81], [1.1, 8.18, 3.77], [9.64, 0.19, 5.61], [2.9, 6.37, 9.89], [10.08, 8.08, 8.1], [10.67, 3.5, 11.02], [2.23, 1.41, 2.3], [7.25, 4.48, 0.63], [2.9, 11.29, 0.8], [8.71, 8.63, 3.25], [6.5, 11.34, 2.41], [4.08, 10.69, 7.07], [3.76, 4.45, 5.62], [4.81, 9.75, 9.14], [9.33, 10.91, 1.93]], "Ta": [[0.4, 1.46, 4.11], [8.47, 4.56, 10.08], [4.99, 4.54, 10.49], [2.79, 4.7, 7.93], [2.77, 11.48, 9.17], [7.29, 6.25, 2.6], [7.24, 1.72, 5.02], [0.59, 6.62, 8.61], [4.63, 6.77, 6.19], [3.05, 8.92, 10.77], [1.31, 5.95, 2.45], [4.94, 1.64, 2.81], [5.64, 4.48, 7.49], [11.23, 3.8, 8.43], [5.22, 11.16, 11.33], [4.27, 2.22, 9.38], [11.61, 0.27, 1.56], [6.2, 8.93, 7.06], [10.1, 10.74, 10.97], [1.84, 6.21, 5.4], [5.94, 4.14, 4.39], [10.41, 6.93, 3.81], [9.01, 8.92, 5.9], [8.39, 4.21, 7.29], [9.12, 10.58, 8.29], [0.4, 9.85, 8.71], [1.96, 10.53, 3.19], [7.15, 6.85, 11.44], [0.47, 1.44, 10.47], [4.44, 9.57, 1.98], [7.45, 6.62, 5.41], [6.51, 2.11, 11.48], [0.74, 3.29, 1.39], [10.27, 6.04, 6.4], [11.27, 0.92, 7.64], [7.57, 2.82, 2.44], [10.15, 2.75, 5.83], [4.39, 6.48, 3.4], [2.87, 3.63, 3.42], [8.78, 4.49, 4.32], [10.03, 5.31, 1.27], [10.89, 10.14, 4.05], [1.62, 2.9, 6.01], [6.19, 0.24, 8.36], [9.2, 1.79, 9.58], [0.37, 8.45, 6.22], [0.89, 6.44, 11.54], [2.9, 8.33, 7.83], [1.76, 4.03, 10.42], [6.22, 8.73, 3.99], [4.23, 1.94, 6.62], [9.75, 7.53, 10.68], [5.27, 7.13, 9.3], [4.14, 6.76, 0.59], [11.01, 8.66, 1.55], [0.0, 4.42, 4.15], [7.57, 9.31, 1.01], [3.63, 2.21, 0.37], [7.24, 9.17, 9.83], [1.7, 11.11, 6.24], [5.19, 11.24, 4.86], [3.41, 8.95, 5.04]]}}, "density": {"method": "The volume that VASP's r²SCAN gave after the learned potential's quench.", "known_error": "Against 31 measured amorphous metals it was 3% high on average, and its root-mean-square error in a change was 9%.", "g_per_cm3": 13.1}, "resistivity": {"method": "Calculated by the Kubo–Greenwood formula, in r²SCAN without spin, by our plane-wave PAW DFT code, at 500 eV on a shifted 3×3×3 mesh. The formula's delta function is broadened to a half-width of 0.1 eV at 1/e of its height. The conductivity is averaged over the axes. The structure is VASP's relaxed one, with no thermal motion, so the temperature enters only by the Fermi function. Spin–orbit coupling, localisation beyond the cell, and a real sample's impurities, voids and surfaces are left out.", "known_error": "It narrowly missed our bar on 93 measured amorphous metals with under 40% of Mn, Fe and Co. It was about 10% low on average, and the root-mean-square error of the logarithm was 26% (32% among films), against 53% for one constant. By a split made afterwards, the 71 that are based on transition metals give 21% against 28%, with 83% of clearly different pairs in the right order, where our bar is 85%. All ten that measure over 300 µΩ cm came out at 0.4 to 0.7 of that. Only one of the 93 held nitrogen, and none was a boride or phosphide of an early transition metal.", "cautions": ["Some of these results are doubtful; see the notes after them."], "at_300_k_microohm_cm": 212.0, "at_other_broadenings_microohm_cm": {"0.05 eV": 238.0, "0.2 eV": 193.0, "0.4 eV": 183.0}, "notes_on_the_results": {"cautions": ["In this cell, the program found no broadening at which the conductivity is level at 300 K.", "The ten checked alloys that were calculated at over 200 µΩ cm came out at 0.5 to 1.4 of their measured values, and mostly too low."]}}, "density_of_states": {"method": "Our sums over the same levels, in r²SCAN without spin, by our plane-wave PAW DFT code, each broadened by exp(−x²/s²) with s = 0.15 eV, and counting both spins.", "known_error": "It wasn't checked against measurements. A measured Sommerfeld coefficient is larger than the bare one, by the electrons' coupling to vibrations and spins.", "at_the_fermi_level_per_ev_and_atom": 0.52}, "run_times": ["r²SCAN ground state and Kubo–Greenwood sums in our DFT code (100 atoms): 232 s on 16 vCPUs (AMD EPYC)."]}